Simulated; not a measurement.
{"formula": "Gd2H4S", "space_group": "R-3m", "property": "refractive index and optical absorption", "method": {"name": "r²SCAN by independent particles, moved to HSE06's gap, without excitons, local fields, phonons or spin–orbit coupling", "program": "dft", "known_error": "We have no test on magnets, and in our tests on 54 other crystals with direct gaps over 1.2 eV, it missed the refractive index measured below the gap by 3% on average."}, "notes": ["In a magnet one shift for all transitions is crude, and those within an ion's own shell, which colour many such crystals, are missing. r²SCAN misplaces the f levels of Gd, so the transitions from or to them are unreliable.", "The onsets share the error of HSE06's gap. In our tests on 150 semiconductors to which it gave 1 to 4 eV, HSE06 missed the measured gap by 0.3 eV on average, and was up to about 1 eV too narrow in ionic ones.", "Coordinates of k are in the reciprocal axes of the conventional cell.", "The remaining notes are on the crystal's structure and ground state.", "The gap in r²SCAN is typically 20 to 30% too narrow, by our tests.", "r²SCAN can choose the wrong magnetic order, or give one to a crystal that really has none."], "caution": "The crystal's structure or ground state is in some doubt; see the notes after the results.", "structure": {"cell": {"a": 3.77, "c": 21.076}, "sites": [["Gd", "6c", 0, 0, 0.2442], ["H", "6c", 0, 0, 0.1371], ["H", "6c", 0, 0, 0.4324], ["S", "3a", 0, 0, 0]], "relaxed_in": "r²SCAN", "starting_structure": "a calculated one, made by putting other elements into a structure from the Materials Project or the Crystallography Open Database and relaxing it with the learned potential PET-OMat"}, "values": {"refractive_index_at_long_wavelengths": 2.62, "electronic_permittivity": 6.85, "refractive_index_at_589_nm": 2.99, "refractive_index_at_589_nm_by_polarisation": {"across c": 3.13, "along c": 2.7}, "birefringence_at_long_wavelengths": 0.163, "birefringence_at_589_nm": 0.434, "abbe_number": null, "onset_of_direct_absorption_at_1_per_μm_eV": 2.22, "onset_above_band_gap_eV": 0.18, "onset_of_direct_absorption_at_10_per_μm_eV": 2.27, "direct_absorption_at_589_nm_per_μm": 0, "efficiency_of_an_ideal_solar_cell_0.5_μm_thick_by_direct_absorption_percent": 16.4}, "ground_state": {"method": "r²SCAN", "program": "dft", "energy_above_hull_meV_per_atom": 0, "magnetic_order": "antiferromagnetic"}, "notes_on_the_results": {"notes": ["Every transition is moved up by 0.34 eV, which makes the least direct gap 2.22 eV, as in HSE06. The band gap in HSE06 is 2.04 eV, and without phonons nothing is absorbed between the two.", "The transition across r²SCAN's least direct gap, at a point near k = (0.01, 0.01, 0), is allowed: its Kane energy 2|p|²/m is 2.87 eV, as a mean over polarisations (4.2 across c and 0.27 along c). Another strong transition lies only 0.03 eV higher, and isn't counted.", "The polarisations' onsets lie close together: their spread, from where one reaches 1 per μm to where all do, is 0.08 eV.", "Up to 9 eV, the mean ε₂, smoothed by 0.1 eV, has peaks of 9.1 at 5.0 eV and 8.7 at 7.2 eV.", "The mean index rises by 0.0380 from 656 to 486 nm, for an Abbe number of 52.6, which doesn't count, since the crystal absorbs at or near those wavelengths.", "Sunlight (AM1.5G) offers 13.7 mA/cm² above the band gap of 2.04 eV, of which a film 500 nm thick on a mirror, with no reflection at its front, absorbs 10.3 by direct transitions. With only the radiative loss of a perfect absorber with that gap, a film's efficiency would be 16.4%.", "The remaining notes are on the crystal's structure and ground state.", "In rougher runs, whose k-points may differ, another magnetic order lies only 2.3 meV per Gd above the one that is given, and has a gap in r²SCAN that is about 0.5 eV narrower."]}, "run_times": {"this_property": ["HSE06 single point with band energies (7 atoms, 100 k-points, bands at 5 k-points, spin-polarised): 18 s on 16 vCPUs (AMD EPYC).", "PBEsol+U single point (7 atoms, 32 k-points, spin-polarised): 5 s on 4 vCPUs (AMD EPYC).", "HSE06 single point (7 atoms, 100 k-points, spin-polarised): 12 s on 16 vCPUs (Intel Xeon).", "r²SCAN single point with independent-particle optics (7 atoms, 500 k-points, 68 bands, k·p interpolation between the k-points, spin-polarised): 1.7 min on 4 vCPUs (Intel Xeon).", "r²SCAN single point with independent-particle optics (7 atoms, 500 k-points, 1 k-point for the optics, 35 empty bands, spin-polarised): 69 s on 4 vCPUs (Intel Xeon).", "Together these used 20 vCPU-minutes."]}}